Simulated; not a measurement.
{"series": "Core levels after adsorption of acetone on bare silicides and aluminides", "what_changes": "the compound", "about": "These values are gathered from the members' own records, and the series may have further members that aren't given here. A pair of members is compared in the methods that have both. The methods disagree on it if two put it in opposite orders, each by more than any stated margin, and it's otherwise too close to tell if one is within that margin. Signs are counted likewise. A percentage is null where the mean size is within the margin. Agreement between methods doesn't show that they're right.", "quantities": [{"quantity": "O 1s binding energy from the Fermi level, in eV", "methods_and_checks": ["Plane-wave PAW DFT in VASP 6.6.1, as the difference of total energies with and without a core hole, corrected on a surface for the hole's periodic images. Each functional takes the same structure, which r²SCAN+rVV10 in our DFT code relaxed, mostly from a learned potential's proposal. Each element's binding energies are tied to one measured line, so the functionals' agreement on their size shows little, and it's their changes between members that test them. The runs have a frozen core, and on our test molecules r²SCAN's 2p shifts of Al, Si, P and S were on average 6 to 7% larger than all-electron PySCF's, by up to 0.6 eV, and some metals' were off by as large a share or more. A small shift whose initial- and final-state parts nearly cancel can be off by a larger one. A member with unlike atoms of an element gives the sort that its note names. Unless the quantity names an element, that atom can be of another element from one member to the next, as the one that binds comes first. Outside metals each face has its own zero, its vacuum level, so a change of binding energy between faces includes that of their potentials, and spectra wouldn't show it as it stands. Members can differ in their site and coverage, and their own records have the known errors."], "members": [{"member": "bare C54-TiSi₂(001)", "note": "1s of O in acetone, bonded to C, and to Si and Ti of the surface; its sort is unchecked against measurements", "r²SCAN": 531.75, "RPBE": 531.71, "PBEsol": 531.88}, {"member": "bare CoSi₂(111), ending in a Si–Co–Si trilayer", "note": "1s of O in acetone, bonded to C, and to Si of the surface; its sort is unchecked against measurements", "r²SCAN": 530.61, "RPBE": 530.67, "PBEsol": 530.82}, {"member": "bare NiSi(010), in the setting Pnma, whose b is the shortest axis", "note": "1s of O in acetone, bonded to C, and to Si of the surface; its sort is unchecked against measurements", "r²SCAN": 530.91, "RPBE": 530.92, "PBEsol": 531.07}, {"member": "bare NiAl(110)", "note": "1s of O in acetone, bonded to C, and to 2 Al of the surface; its sort is unchecked against measurements", "r²SCAN": 531.17, "RPBE": 531.19, "PBEsol": 531.37}, {"member": "bare RuAl(110)", "note": "1s of O in acetone, bonded to C, and to 2 Al and Ru of the surface; its sort is unchecked against measurements", "r²SCAN": 531.75, "RPBE": 531.75, "PBEsol": 531.94}], "agreement": {"margin": 0.1, "all methods": {"on_each_member's_sign": {"agree": 5, "disagree": 0}, "on_each_pair's_order": {"agree": 9, "disagree": 0, "too_close_to_tell": 1}}, "RPBE against r²SCAN": {"on_each_member's_sign": {"agree": 5, "disagree": 0}, "on_each_pair's_order": {"agree": 9, "disagree": 0, "too_close_to_tell": 1}, "mean_difference": 0.01, "mean_absolute_difference_as_percent_of_the_mean_size": 0.0, "mean_absolute_difference_in_changes_between_members_as_percent_of_their_mean_size": 7.1}, "PBEsol against r²SCAN": {"on_each_member's_sign": {"agree": 5, "disagree": 0}, "on_each_pair's_order": {"agree": 9, "disagree": 0, "too_close_to_tell": 1}, "mean_difference": 0.178, "mean_absolute_difference_as_percent_of_the_mean_size": 0.0, "mean_absolute_difference_in_changes_between_members_as_percent_of_their_mean_size": 6.4}}}, {"quantity": "shift from free acetone's O bonded to C, in eV", "methods_and_checks": ["Plane-wave PAW DFT in VASP 6.6.1, as the difference of total energies with and without a core hole, corrected on a surface for the hole's periodic images. Each functional takes the same structure, which r²SCAN+rVV10 in our DFT code relaxed, mostly from a learned potential's proposal. Each element's binding energies are tied to one measured line, so the functionals' agreement on their size shows little, and it's their changes between members that test them. The runs have a frozen core, and on our test molecules r²SCAN's 2p shifts of Al, Si, P and S were on average 6 to 7% larger than all-electron PySCF's, by up to 0.6 eV, and some metals' were off by as large a share or more. A small shift whose initial- and final-state parts nearly cancel can be off by a larger one. A member with unlike atoms of an element gives the sort that its note names. Unless the quantity names an element, that atom can be of another element from one member to the next, as the one that binds comes first. Outside metals each face has its own zero, its vacuum level, so a change of binding energy between faces includes that of their potentials, and spectra wouldn't show it as it stands. Members can differ in their site and coverage, and their own records have the known errors."], "members": [{"member": "bare C54-TiSi₂(001)", "note": "1s of O in acetone, bonded to C, and to Si and Ti of the surface; counted from free acetone's O bonded to C; its sort is unchecked against measurements", "r²SCAN": -2.27, "RPBE": -2.38, "PBEsol": -2.16}, {"member": "bare CoSi₂(111), ending in a Si–Co–Si trilayer", "note": "1s of O in acetone, bonded to C, and to Si of the surface; counted from free acetone's O bonded to C; its sort is unchecked against measurements", "r²SCAN": -1.88, "RPBE": -2.02, "PBEsol": -1.87}, {"member": "bare NiSi(010), in the setting Pnma, whose b is the shortest axis", "note": "1s of O in acetone, bonded to C, and to Si of the surface; counted from free acetone's O bonded to C; its sort is unchecked against measurements", "r²SCAN": -2.15, "RPBE": -2.29, "PBEsol": -2.08}, {"member": "bare NiAl(110)", "note": "1s of O in acetone, bonded to C, and to 2 Al of the surface; counted from free acetone's O bonded to C; its sort is unchecked against measurements", "r²SCAN": -1.78, "RPBE": -1.95, "PBEsol": -1.71}, {"member": "bare RuAl(110)", "note": "1s of O in acetone, bonded to C, and to 2 Al and Ru of the surface; counted from free acetone's O bonded to C; its sort is unchecked against measurements", "r²SCAN": -1.29, "RPBE": -1.42, "PBEsol": -1.15}], "agreement": {"margin": 0.1, "all methods": {"on_each_member's_sign": {"agree": 5, "disagree": 0}, "on_each_pair's_order": {"agree": 8, "disagree": 0, "too_close_to_tell": 2}}, "RPBE against r²SCAN": {"on_each_member's_sign": {"agree": 5, "disagree": 0}, "on_each_pair's_order": {"agree": 8, "disagree": 0, "too_close_to_tell": 2}, "mean_difference": -0.138, "mean_absolute_difference_as_percent_of_the_mean_size": 7.4, "mean_absolute_difference_in_changes_between_members_as_percent_of_their_mean_size": 5.6}, "PBEsol against r²SCAN": {"on_each_member's_sign": {"agree": 5, "disagree": 0}, "on_each_pair's_order": {"agree": 8, "disagree": 0, "too_close_to_tell": 2}, "mean_difference": 0.08, "mean_absolute_difference_as_percent_of_the_mean_size": 4.3, "mean_absolute_difference_in_changes_between_members_as_percent_of_their_mean_size": 12.9}}}, {"quantity": "C 1s binding energy from the Fermi level, in eV", "methods_and_checks": ["Plane-wave PAW DFT in VASP 6.6.1, as the difference of total energies with and without a core hole, corrected on a surface for the hole's periodic images. Each functional takes the same structure, which r²SCAN+rVV10 in our DFT code relaxed, mostly from a learned potential's proposal. Each element's binding energies are tied to one measured line, so the functionals' agreement on their size shows little, and it's their changes between members that test them. The runs have a frozen core, and on our test molecules r²SCAN's 2p shifts of Al, Si, P and S were on average 6 to 7% larger than all-electron PySCF's, by up to 0.6 eV, and some metals' were off by as large a share or more. A small shift whose initial- and final-state parts nearly cancel can be off by a larger one. A member with unlike atoms of an element gives the sort that its note names. Unless the quantity names an element, that atom can be of another element from one member to the next, as the one that binds comes first. Outside metals each face has its own zero, its vacuum level, so a change of binding energy between faces includes that of their potentials, and spectra wouldn't show it as it stands. Members can differ in their site and coverage, and their own records have the known errors."], "members": [{"member": "bare C54-TiSi₂(001)", "note": "1s of C in acetone, bonded to O and 2 C, and to Si of the surface; its sort is unchecked against measurements", "r²SCAN": 285.72, "RPBE": 285.69, "PBEsol": 285.82}, {"member": "bare CoSi₂(111), ending in a Si–Co–Si trilayer", "note": "1s of C in acetone, bonded to O and 2 C, and to Si of the surface; its sort is unchecked against measurements", "r²SCAN": 285.06, "RPBE": 285.13, "PBEsol": 285.26}, {"member": "bare NiSi(010), in the setting Pnma, whose b is the shortest axis", "note": "1s of C in acetone, bonded to O and 2 C, and to Si of the surface; its sort is unchecked against measurements", "r²SCAN": 285.35, "RPBE": 285.36, "PBEsol": 285.49}, {"member": "bare NiAl(110)", "note": "1s of C in acetone, bonded to O and 2 C, and to Ni of the surface; its sort is unchecked against measurements", "r²SCAN": 284.82, "RPBE": 284.87, "PBEsol": 285.04}, {"member": "bare RuAl(110)", "note": "1s of C in acetone, bonded to O and 2 C, and to Ru of the surface; its sort is unchecked against measurements", "r²SCAN": 285.35, "RPBE": 285.36, "PBEsol": 285.53}], "agreement": {"margin": 0.1, "all methods": {"on_each_member's_sign": {"agree": 5, "disagree": 0}, "on_each_pair's_order": {"agree": 9, "disagree": 0, "too_close_to_tell": 1}}, "RPBE against r²SCAN": {"on_each_member's_sign": {"agree": 5, "disagree": 0}, "on_each_pair's_order": {"agree": 9, "disagree": 0, "too_close_to_tell": 1}, "mean_difference": 0.022, "mean_absolute_difference_as_percent_of_the_mean_size": 0.0, "mean_absolute_difference_in_changes_between_members_as_percent_of_their_mean_size": 11.5}, "PBEsol against r²SCAN": {"on_each_member's_sign": {"agree": 5, "disagree": 0}, "on_each_pair's_order": {"agree": 9, "disagree": 0, "too_close_to_tell": 1}, "mean_difference": 0.168, "mean_absolute_difference_as_percent_of_the_mean_size": 0.1, "mean_absolute_difference_in_changes_between_members_as_percent_of_their_mean_size": 14.4}}}, {"quantity": "shift from free acetone's C bonded to O and 2 C, in eV", "methods_and_checks": ["Plane-wave PAW DFT in VASP 6.6.1, as the difference of total energies with and without a core hole, corrected on a surface for the hole's periodic images. Each functional takes the same structure, which r²SCAN+rVV10 in our DFT code relaxed, mostly from a learned potential's proposal. Each element's binding energies are tied to one measured line, so the functionals' agreement on their size shows little, and it's their changes between members that test them. The runs have a frozen core, and on our test molecules r²SCAN's 2p shifts of Al, Si, P and S were on average 6 to 7% larger than all-electron PySCF's, by up to 0.6 eV, and some metals' were off by as large a share or more. A small shift whose initial- and final-state parts nearly cancel can be off by a larger one. A member with unlike atoms of an element gives the sort that its note names. Unless the quantity names an element, that atom can be of another element from one member to the next, as the one that binds comes first. Outside metals each face has its own zero, its vacuum level, so a change of binding energy between faces includes that of their potentials, and spectra wouldn't show it as it stands. Members can differ in their site and coverage, and their own records have the known errors."], "members": [{"member": "bare C54-TiSi₂(001)", "note": "1s of C in acetone, bonded to O and 2 C, and to Si of the surface; counted from free acetone's C bonded to O and 2 C; its sort is unchecked against measurements", "r²SCAN": -4.22, "RPBE": -4.15, "PBEsol": -4.03}, {"member": "bare CoSi₂(111), ending in a Si–Co–Si trilayer", "note": "1s of C in acetone, bonded to O and 2 C, and to Si of the surface; counted from free acetone's C bonded to O and 2 C; its sort is unchecked against measurements", "r²SCAN": -3.35, "RPBE": -3.32, "PBEsol": -3.24}, {"member": "bare NiSi(010), in the setting Pnma, whose b is the shortest axis", "note": "1s of C in acetone, bonded to O and 2 C, and to Si of the surface; counted from free acetone's C bonded to O and 2 C; its sort is unchecked against measurements", "r²SCAN": -3.63, "RPBE": -3.6, "PBEsol": -3.48}, {"member": "bare NiAl(110)", "note": "1s of C in acetone, bonded to O and 2 C, and to Ni of the surface; counted from free acetone's C bonded to O and 2 C; its sort is unchecked against measurements", "r²SCAN": -4.05, "RPBE": -4.02, "PBEsol": -3.85}, {"member": "bare RuAl(110)", "note": "1s of C in acetone, bonded to O and 2 C, and to Ru of the surface; counted from free acetone's C bonded to O and 2 C; its sort is unchecked against measurements", "r²SCAN": -3.61, "RPBE": -3.56, "PBEsol": -3.37}], "agreement": {"margin": 0.1, "all methods": {"on_each_member's_sign": {"agree": 5, "disagree": 0}, "on_each_pair's_order": {"agree": 9, "disagree": 0, "too_close_to_tell": 1}}, "RPBE against r²SCAN": {"on_each_member's_sign": {"agree": 5, "disagree": 0}, "on_each_pair's_order": {"agree": 9, "disagree": 0, "too_close_to_tell": 1}, "mean_difference": 0.042, "mean_absolute_difference_as_percent_of_the_mean_size": 1.1, "mean_absolute_difference_in_changes_between_members_as_percent_of_their_mean_size": 4.6}, "PBEsol against r²SCAN": {"on_each_member's_sign": {"agree": 5, "disagree": 0}, "on_each_pair's_order": {"agree": 9, "disagree": 0, "too_close_to_tell": 1}, "mean_difference": 0.178, "mean_absolute_difference_as_percent_of_the_mean_size": 4.7, "mean_absolute_difference_in_changes_between_members_as_percent_of_their_mean_size": 14.2}}}, {"quantity": "shift from free acetone's C bonded to 3 H and C, in eV", "methods_and_checks": ["Plane-wave PAW DFT in VASP 6.6.1, as the difference of total energies with and without a core hole, corrected on a surface for the hole's periodic images. Each functional takes the same structure, which r²SCAN+rVV10 in our DFT code relaxed, mostly from a learned potential's proposal. Each element's binding energies are tied to one measured line, so the functionals' agreement on their size shows little, and it's their changes between members that test them. The runs have a frozen core, and on our test molecules r²SCAN's 2p shifts of Al, Si, P and S were on average 6 to 7% larger than all-electron PySCF's, by up to 0.6 eV, and some metals' were off by as large a share or more. A small shift whose initial- and final-state parts nearly cancel can be off by a larger one. A member with unlike atoms of an element gives the sort that its note names. Unless the quantity names an element, that atom can be of another element from one member to the next, as the one that binds comes first. Outside metals each face has its own zero, its vacuum level, so a change of binding energy between faces includes that of their potentials, and spectra wouldn't show it as it stands. Members can differ in their site and coverage, and their own records have the known errors."], "members": [{"member": "bare C54-TiSi₂(001)", "note": "1s of C in acetone, bonded to 3 H and C; the mean of 1 at -2.30 and 1 at -2.09 in r²SCAN; counted from free acetone's C bonded to 3 H and C; its sort is unchecked against measurements", "r²SCAN": -2.19, "RPBE": -2.25, "PBEsol": -2.16}, {"member": "bare CoSi₂(111), ending in a Si–Co–Si trilayer", "note": "1s of C in acetone, bonded to 3 H and C; counted from free acetone's C bonded to 3 H and C; its sort is unchecked against measurements", "r²SCAN": -1.71, "RPBE": -1.77, "PBEsol": -1.73}, {"member": "bare NiSi(010), in the setting Pnma, whose b is the shortest axis", "note": "1s of C in acetone, bonded to 3 H and C; counted from free acetone's C bonded to 3 H and C; its sort is unchecked against measurements", "r²SCAN": -2.19, "RPBE": -2.25, "PBEsol": -2.18}, {"member": "bare NiAl(110)", "note": "1s of C in acetone, bonded to 3 H and C; counted from free acetone's C bonded to 3 H and C; its sort is unchecked against measurements", "r²SCAN": -2.09, "RPBE": -2.19, "PBEsol": -2.07}, {"member": "bare RuAl(110)", "note": "1s of C in acetone, bonded to 3 H and C; counted from free acetone's C bonded to 3 H and C; its sort is unchecked against measurements", "r²SCAN": -1.85, "RPBE": -1.94, "PBEsol": -1.82}], "agreement": {"margin": 0.1, "all methods": {"on_each_member's_sign": {"agree": 5, "disagree": 0}, "on_each_pair's_order": {"agree": 6, "disagree": 0, "too_close_to_tell": 4}}, "RPBE against r²SCAN": {"on_each_member's_sign": {"agree": 5, "disagree": 0}, "on_each_pair's_order": {"agree": 7, "disagree": 0, "too_close_to_tell": 3}, "mean_difference": -0.074, "mean_absolute_difference_as_percent_of_the_mean_size": 3.7, "mean_absolute_difference_in_changes_between_members_as_percent_of_their_mean_size": 8.5}, "PBEsol against r²SCAN": {"on_each_member's_sign": {"agree": 5, "disagree": 0}, "on_each_pair's_order": {"agree": 6, "disagree": 0, "too_close_to_tell": 4}, "mean_difference": 0.014, "mean_absolute_difference_as_percent_of_the_mean_size": 1.1, "mean_absolute_difference_in_changes_between_members_as_percent_of_their_mean_size": 9.2}}}, {"quantity": "shift from the substrate's own line, of a surface atom that the species has changed, in eV", "methods_and_checks": ["Plane-wave PAW DFT in VASP 6.6.1, as the difference of total energies with and without a core hole, corrected on a surface for the hole's periodic images. Each functional takes the same structure, which r²SCAN+rVV10 in our DFT code relaxed, mostly from a learned potential's proposal. Each element's binding energies are tied to one measured line, so the functionals' agreement on their size shows little, and it's their changes between members that test them. The runs have a frozen core, and on our test molecules r²SCAN's 2p shifts of Al, Si, P and S were on average 6 to 7% larger than all-electron PySCF's, by up to 0.6 eV, and some metals' were off by as large a share or more. A small shift whose initial- and final-state parts nearly cancel can be off by a larger one. A member with unlike atoms of an element gives the sort that its note names. Unless the quantity names an element, that atom can be of another element from one member to the next, as the one that binds comes first. Outside metals each face has its own zero, its vacuum level, so a change of binding energy between faces includes that of their potentials, and spectra wouldn't show it as it stands. Members can differ in their site and coverage, and their own records have the known errors."], "members": [{"member": "bare C54-TiSi₂(001)", "note": "2p3/2 of surface Ti bonded to 7 Si, and to O of the species; its sort is unchecked against measurements", "r²SCAN": 0.58, "RPBE": 0.53, "PBEsol": 0.54}, {"member": "bare CoSi₂(111), ending in a Si–Co–Si trilayer", "note": "2p3/2 of surface Si bonded to 3 Co and 3 Si, and to O of the species; its sort is unchecked against measurements", "r²SCAN": 0.07, "RPBE": 0.04, "PBEsol": 0.04}, {"member": "bare NiSi(010), in the setting Pnma, whose b is the shortest axis", "note": "2p3/2 of surface Si bonded to 4 Ni and Si, and to O of the species; its sort is unchecked against measurements", "r²SCAN": 0.19, "RPBE": 0.15, "PBEsol": 0.16}, {"member": "bare NiAl(110)", "note": "2p3/2 of surface Ni bonded to 6 Al and 3 Ni, and to C of the species; its sort is unchecked against measurements", "r²SCAN": 0.04, "RPBE": 0.0, "PBEsol": -0.01}, {"member": "bare RuAl(110)", "note": "3d5/2 of surface Ru bonded to 6 Al and 4 Ru, and to C and O of the species; its sort is unchecked against measurements", "r²SCAN": 0.5, "RPBE": 0.47, "PBEsol": 0.47}], "agreement": {"margin": 0.1, "all methods": {"on_each_member's_sign": {"agree": 3, "disagree": 0, "too_close_to_tell": 2}, "on_each_pair's_order": {"agree": 8, "disagree": 0, "too_close_to_tell": 2}}, "RPBE against r²SCAN": {"on_each_member's_sign": {"agree": 3, "disagree": 0, "too_close_to_tell": 2}, "on_each_pair's_order": {"agree": 8, "disagree": 0, "too_close_to_tell": 2}, "mean_difference": -0.038, "mean_absolute_difference_as_percent_of_the_mean_size": 13.8, "mean_absolute_difference_in_changes_between_members_as_percent_of_their_mean_size": 3.3}, "PBEsol against r²SCAN": {"on_each_member's_sign": {"agree": 3, "disagree": 0, "too_close_to_tell": 2}, "on_each_pair's_order": {"agree": 8, "disagree": 0, "too_close_to_tell": 2}, "mean_difference": -0.036, "mean_absolute_difference_as_percent_of_the_mean_size": 13.0, "mean_absolute_difference_in_changes_between_members_as_percent_of_their_mean_size": 3.3}}}]}